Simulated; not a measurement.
{"formula": "CaLa2AlN", "space_group": "P4/mmm", "property": "optical response and colour of a metal", "method": {"name": "r²SCAN+rVV10", "program": "dft", "known_error": "In our tests on 21 metals, its reflectance near 633 nm missed the measured one by 4 percentage points in the median, but by 19 to 28 in copper, TiN and AuAl₂, and in an earlier test by 38 in VN."}, "notes": ["The spectrum is that of independent particles, without local fields or spin–orbit coupling. The free electrons' damping isn't calculated, but taken as 0.1 eV. The transitions between bands are smeared by 0.1 eV, and their lifetimes, which would smooth peaks and dips, are left out.", "A reflectance is a flat surface's at normal incidence, and the colour is that of its mirror reflection in daylight. They and ε are means over polarisations. The film is free-standing and has that mean ε, and the sunlight is AM1.5G. The sphere is far smaller than the wavelength, and a value for a range is a mean over photon energy.", "r²SCAN+rVV10 misplaces the f levels of La, so the transitions from or to them are unreliable.", "The lowest plasmon is taken as the first energy at which ε₁ rises through zero with an ε₂ under 2, or under 5 if that zero is sharp. The strongest peak of energy loss can lie far higher. Over 8 eV ε₁ often grazes zero, so the plasmon can be many eV wide, and another zero could have counted. Its energy hasn't been tested against measurement."], "structure": {"cell": {"a": 5.089, "c": 4.884}, "sites": [["Ca", "1a", 0, 0, 0], ["La", "2e", 0, 0.5, 0.5], ["Al", "1c", 0.5, 0.5, 0], ["N", "1b", 0, 0, 0.5]], "relaxed_in": "r²SCAN+rVV10", "starting_structure": "a calculated one from the Alexandria database"}, "values": {"unscreened_plasma_energy_of_free_electrons_eV": 1.87, "polarisation_of_plasmon_and_onset": "none, as they are those of the mean ε", "lowest_plasmon_eV": 11.15, "interband_onset_eV": null, "reflectance_percent": {"450 nm": 47, "550 nm": 50, "633 nm": 48, "650 nm": 47}, "permittivity_at_633_nm": {"ε1": 4.7, "ε2": 17}, "interband_ε2": {"0.5 eV": 30, "0.75 eV": 19, "1 eV": 15, "1.25 eV": 17, "1.5 eV": 17, "2 eV": 18, "3 eV": 8.9, "5 eV": 8.0}, "colour_CIELAB": {"L*": 75, "a*": 0, "b*": 3, "C*": 3}, "sunlight_absorbed_by_an_opaque_piece_percent": 53, "daylight_through_a_10_nm_film_percent": 29, "width_of_hyperbolic_range_eV": 0.0, "absorption_of_a_small_sphere_in_water_um2_per_um3": {"400 to 700 nm": 20, "700 to 1350 nm": 5.8}, "mean_interband_ε2_from_800_to_2500_nm": 19}, "ground_state": {"method": "r²SCAN+rVV10", "program": "dft", "energy_above_hull_meV_per_atom": 0, "magnetic_order": "none"}, "notes_on_the_results": {"notes": ["The free electrons' plasma energy is 1.87 eV (1.8 across c and 1.9 along c). The mean ε₁ first rises through zero at 0.28 eV, but with an ε₂ of 57 that is too damped to count as a plasmon. The lowest zero that is sharp, or has little loss, is the plasmon at 11.15 eV. By axis, the lowest plasmons are: none under 8 eV (a zero at 0.41 eV is too damped) across c and 7.86 eV (a zero at 0.25 eV is too damped) along c.", "Up to 8 eV, the mean ε₂ of the transitions between bands has a local peak of 8.1 at 5.0 eV. It is already over 1 at 0.3 eV, the lowest energy that is looked at, so no onset is given. A clear window, in which it stays under 1 just above the plasmon, is looked for only where the plasmon lies under 5 eV.", "At 633 nm, depending on the polarisation, it reflects 49% across c and 45% along c, a contrast of 4 points.", "Between 0.5 and 5 eV, a small sphere of it in water absorbs with its most prominent peak at 3.96 eV, where its cross-section for each volume is 54 μm² per μm³ and ε is −2.1 + 5.9i for the polarisation that absorbs most. The sphere's plasmon needs ε₁ near −3.5 and a small ε₂.", "From 3.71 eV to 4.36 eV, ε₁ is negative for one polarisation and positive for another, and that is the widest of several such stretches. But to count as hyperbolic it has to be larger in size than ε₂ in both, and no such range is 0.05 eV wide. Within that stretch it comes nearest at 4.02 eV, where ε is 1.4 + 4.5i across c and −1.7 + 5.4i along c."]}, "run_times": {"this_property": ["r²SCAN+rVV10 single point with independent-particle optics (5 atoms, 432 k-points, 65 empty bands, k·p interpolation between the k-points): 5.1 min on 4 vCPUs (AMD EPYC)."]}}